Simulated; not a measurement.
{"material": "amorphous Hf₂₈La₂₈Al₂₄Ta₂₀ oxide", "family": "amorphous high-κ oxides", "design": {"base": "Hf", "second": "Al", "second_percent": 24, "third": "La", "third_percent": 28, "fourth": "Ta", "fourth_percent": 20, "nitrogen": 0}, "nominal_atomic_percent": {"Al": 8.45, "Hf": 9.86, "La": 9.86, "O": 64.79, "Ta": 7.04}, "method": "One cell of this glass, which learned potentials quenched from the melt and DFT then relaxed. One cell's values scatter about the glass's. Springs kept the hot anions from pairing. So fast a quench leaves more disorder than a real glass has, and the composition may really crystallise or unmix. VASP then calculated the cells in r²SCAN+rVV10 at one k-point, without spin. A cell counts as relaxed if no force is over 0.15 eV/Å. A learned potential proposes how the ions follow a strain or a field, and directions in which it slides are pinned. That can leave one cell's modulus a fifth too high. The moduli are Voigt's averages, an upper bound. Neighbours are counted within 1.32 times the cation's usual distance to its three nearest anions, and their means are over the cations. The mean bond length averages each kind of bond's median. The formation energy is from the elements' crystals and molecules, whose runs had their own cutoff and k-meshes, with no correction. The electrons' responses are plain r²SCAN's. The spectrum is of independent electrons on a finer mesh, with the empty bands raised by HSE06's shift. Tauc's line is fitted where α is 30,000 to 200,000 per cm, and no gap is given where it ends well below the cells' lowest transitions. The index is at 633 nm, from ε∞ in a finite field, with that spectrum's dispersion.", "check_against_measurements": {"summary": "Against measurements on dense films and bulk glasses of oxides and oxynitrides, this method's mean error, and its root-mean-square error in a change, were: density 1% low and 5% (45 cases); Young's modulus 18% low and 21% (29 cases); index 1% high and 3% (34 cases); dielectric constant κ 3% low and 37% (76 cases); Tauc gap 13% low and 23% (31 cases, and 1 with no value). Over amorphous materials of all sorts, they were 1% high and 2% for 50 bond lengths, and 1% high and 13% for 53 coordination numbers. No formation energy or thermal conductivity was compared.", "properties": {"density": {"bar": "met", "least_change_taken_as_resolved": "12%"}, "Young's modulus": {"bar": "missed, with an error in a change of 21% (23% among films), against a bar of 11% and 64% for predicting no change", "least_change_taken_as_resolved": "26%"}, "refractive index": {"bar": "missed, with an error in a change of 4.1% among films, against a bar of 3.5% and 19% for predicting no change", "least_change_taken_as_resolved": "7%"}, "dielectric constant κ": {"bar": "missed, with an error in a change of 37% (45% among films), against a bar of 15% and 90% for predicting no change", "least_change_taken_as_resolved": "57%"}, "Tauc gap": {"bar": "missed, with an error in a change of 23%, against a bar of 9% and 39% for predicting no change", "least_change_taken_as_resolved": "26%"}, "mean bond length": {"bar": "missed, with an error in a change of 2.7% among films, against a bar of 2% and 22% for predicting no change", "least_change_taken_as_resolved": "4%"}, "mean coordination number": {"bar": "missed, with an error in a change of 13% (15% among films), against a bar of 10% and 69% for predicting no change", "least_change_taken_as_resolved": "17%"}}}, "atoms_in_the_cell": {"Al": 8, "Hf": 10, "La": 10, "O": 67, "Ta": 8}, "density_g_per_cm3": 7.025, "youngs_modulus_gpa": 98.798, "mean_coordination": 5.944, "mean_bond_length_angstrom": 2.162, "formation_energy_ev_per_atom": -3.492, "static_dielectric_constant": 19.624, "refractive_index": 2.001, "tauc_gap_ev": 5.273, "bulk_modulus_gpa": 86.053, "shear_modulus_gpa": 37.748, "electronic_dielectric_constant": 3.887, "hse06_gap_between_levels_at_gamma_ev": 4.766, "failures": [], "structure_from_the_learned_potential": {"cubic_cell_side_angstrom": 11.199, "positions_angstrom": {"Al": [[1.253, 0.465, 6.254], [1.89, 3.539, 5.253], [0.43, 3.437, 2.505], [4.176, 5.5, 5.168], [8.514, 4.03, 2.194], [2.758, 1.299, 8.58], [9.29, 3.69, 10.295], [6.569, 3.572, 8.665]], "Hf": [[6.837, 3.35, 4.951], [6.871, 6.51, 4.072], [4.757, 6.159, 10.657], [9.097, 9.434, 10.844], [1.983, 0.955, 2.842], [5.257, 7.539, 7.022], [9.897, 4.219, 5.438], [0.803, 6.486, 6.537], [7.748, 1.191, 11.042], [3.505, 5.062, 8.061]], "La": [[0.616, 6.166, 10.286], [9.252, 1.173, 3.18], [5.066, 0.721, 6.371], [4.519, 2.421, 11.084], [8.364, 6.736, 7.875], [2.989, 8.984, 5.068], [7.382, 9.617, 4.975], [0.097, 0.667, 10.945], [5.182, 9.633, 9.592], [8.779, 1.306, 7.496]], "O": [[7.065, 7.386, 5.88], [8.103, 5.004, 4.977], [8.852, 7.632, 3.912], [0.09, 9.185, 11.147], [9.299, 0.045, 0.775], [9.631, 5.346, 0.11], [6.53, 2.09, 9.676], [0.229, 1.767, 1.94], [6.671, 8.246, 8.285], [2.783, 3.082, 8.582], [7.56, 2.914, 3.112], [7.189, 11.117, 6.623], [8.146, 4.321, 9.018], [8.47, 8.305, 1.176], [10.229, 3.352, 7.326], [1.558, 6.952, 1.166], [2.902, 0.676, 6.987], [9.295, 1.853, 9.81], [3.336, 4.107, 5.999], [10.038, 10.233, 9.083], [2.793, 5.588, 10.075], [1.135, 2.349, 6.326], [7.271, 0.041, 3.213], [5.175, 5.477, 6.894], [11.095, 3.739, 9.896], [4.845, 10.609, 4.213], [10.03, 5.907, 6.542], [3.873, 0.602, 9.672], [4.136, 6.782, 1.365], [6.189, 8.116, 2.92], [3.103, 8.953, 11.156], [9.645, 10.35, 4.228], [7.431, 10.51, 10.296], [1.224, 4.432, 1.361], [0.195, 8.842, 2.625], [2.848, 6.692, 6.638], [7.855, 5.676, 2.211], [6.248, 1.528, 1.156], [3.77, 1.477, 2.217], [1.406, 9.84, 6.867], [5.467, 1.926, 4.4], [1.674, 2.864, 3.65], [4.568, 9.435, 6.843], [4.747, 7.216, 4.914], [3.075, 8.868, 2.63], [4.423, 7.057, 8.882], [1.0, 1.346, 8.894], [1.669, 10.921, 1.306], [0.667, 4.82, 5.21], [5.651, 4.875, 4.26], [5.656, 8.115, 0.032], [9.58, 8.828, 6.359], [8.803, 2.439, 5.329], [0.194, 7.695, 8.15], [6.749, 5.809, 10.865], [8.983, 7.541, 10.022], [1.275, 5.016, 7.976], [2.993, 5.46, 3.668], [0.679, 7.877, 5.094], [6.554, 2.867, 6.996], [8.688, 3.042, 0.717], [4.051, 4.413, 0.95], [10.072, 3.879, 3.18], [5.096, 4.369, 9.349], [10.712, 0.187, 6.71], [5.118, 10.443, 1.439], [1.695, 0.041, 4.55]], "Ta": [[10.862, 9.523, 7.521], [4.837, 8.625, 1.724], [8.226, 6.575, 0.455], [5.502, 0.652, 2.872], [0.676, 3.193, 8.222], [1.639, 8.948, 1.109], [2.768, 5.482, 1.853], [10.376, 8.633, 4.13]]}}, "structure_relaxed_by_dft": {"cubic_cell_side_angstrom": 11.178, "positions_angstrom": {"Al": [[1.231, 0.49, 6.228], [1.878, 3.552, 5.223], [0.426, 3.441, 2.472], [4.184, 5.47, 5.145], [8.51, 4.024, 2.179], [2.762, 1.304, 8.528], [9.266, 3.671, 10.291], [6.56, 3.575, 8.651]], "Hf": [[6.84, 3.337, 4.951], [6.885, 6.474, 4.05], [4.762, 6.136, 10.659], [9.065, 9.399, 10.839], [1.963, 0.961, 2.82], [5.241, 7.516, 7.003], [9.897, 4.205, 5.423], [0.81, 6.48, 6.53], [7.724, 1.172, 11.022], [3.49, 5.075, 8.065]], "La": [[0.587, 6.151, 10.281], [9.238, 1.177, 3.156], [5.076, 0.724, 6.378], [4.513, 2.416, 11.037], [8.36, 6.728, 7.83], [2.981, 8.992, 5.084], [7.351, 9.594, 4.921], [0.07, 0.644, 10.908], [5.16, 9.578, 9.575], [8.756, 1.298, 7.484]], "O": [[7.042, 7.38, 5.852], [8.094, 4.993, 5.001], [8.849, 7.582, 3.908], [0.087, 9.153, 11.133], [9.267, 0.029, 0.779], [9.604, 5.303, 0.158], [6.524, 2.096, 9.664], [0.226, 1.77, 1.908], [6.672, 8.221, 8.268], [2.766, 3.083, 8.589], [7.555, 2.922, 3.114], [7.189, 11.1, 6.58], [8.137, 4.319, 9.009], [8.451, 8.282, 1.191], [10.186, 3.37, 7.329], [1.559, 6.932, 1.162], [2.889, 0.748, 6.907], [9.278, 1.838, 9.798], [3.307, 4.122, 6.004], [10.005, 10.222, 9.074], [2.78, 5.604, 10.055], [1.078, 2.375, 6.288], [7.253, 0.069, 3.2], [5.176, 5.459, 6.873], [11.06, 3.724, 9.888], [4.834, 10.605, 4.212], [10.025, 5.904, 6.512], [3.926, 0.599, 9.566], [4.128, 6.764, 1.381], [6.181, 8.112, 2.954], [3.153, 8.927, 11.177], [9.602, 10.318, 4.179], [7.397, 10.475, 10.275], [1.228, 4.409, 1.312], [0.228, 8.808, 2.635], [2.841, 6.718, 6.701], [7.839, 5.659, 2.229], [6.236, 1.548, 1.158], [3.751, 1.491, 2.187], [1.427, 9.872, 6.926], [5.444, 1.944, 4.393], [1.66, 2.861, 3.628], [4.572, 9.43, 6.851], [4.693, 7.203, 4.92], [3.072, 8.855, 2.638], [4.448, 7.037, 8.881], [1.012, 1.328, 8.866], [1.659, 10.903, 1.282], [0.676, 4.842, 5.188], [5.653, 4.861, 4.249], [5.695, 8.053, 0.059], [9.583, 8.812, 6.308], [8.802, 2.422, 5.315], [0.165, 7.678, 8.138], [6.73, 5.717, 10.885], [8.969, 7.493, 10.016], [1.261, 5.012, 7.974], [2.992, 5.416, 3.664], [0.709, 7.909, 5.127], [6.555, 2.843, 6.994], [8.667, 3.007, 0.723], [4.061, 4.408, 0.914], [10.06, 3.886, 3.171], [5.082, 4.357, 9.326], [10.675, 0.186, 6.669], [5.128, 10.428, 1.449], [1.643, 0.044, 4.521]], "Ta": [[10.842, 9.514, 7.511], [4.83, 8.607, 1.728], [8.195, 6.549, 0.458], [5.48, 0.682, 2.858], [0.663, 3.191, 8.213], [1.64, 8.927, 1.125], [2.769, 5.457, 1.842], [10.358, 8.609, 4.141]]}}, "run_times": ["melt and quench on the learned potential PET-MAD-S 1.6 (with VASP's single points, to correct its pressure), 6 runs (102 to 103 atoms): 7,547 to 12,021 s each on 4 vCPUs (AMD EPYC).", "r²SCAN+rVV10 relaxation in VASP, 6 runs (102 to 103 atoms): 660 to 2,427 s each on 16 vCPUs (AMD EPYC).", "r²SCAN response to a field in VASP, 4 runs (102 to 103 atoms): 1,476 to 4,335 s each on 16 vCPUs (AMD EPYC, Intel Xeon).", "r²SCAN+rVV10 force constants in VASP, 4 runs (102 to 103 atoms): 799 to 3,025 s each on 16 vCPUs (AMD EPYC, Intel Xeon).", "r²SCAN+rVV10 elastic constants in VASP, 6 runs (102 to 103 atoms): 898 to 3,458 s each on 16 vCPUs (AMD EPYC, Intel Xeon).", "HSE06 levels in VASP, 4 runs (102 to 103 atoms): 281 to 578 s each on 16 vCPUs (AMD EPYC).", "r²SCAN optical spectrum in VASP, 4 runs (102 to 103 atoms): 704 to 1,232 s each on 16 vCPUs (AMD EPYC, Intel Xeon)."]}